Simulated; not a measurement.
{"formula": "C26H36MnN2O14", "space_group": "P-1", "property": "band gap", "method": {"name": "HSE06, without phonons or spin–orbit coupling", "program": "dft"}, "notes": ["The least direct gap is taken within one spin.", "Excitations within a partly filled d shell can absorb light far below this gap.", "Coordinates of k are in the reciprocal axes of the conventional cell.", "The remaining notes are on the crystal's structure and ground state.", "r²SCAN+rVV10 can choose the wrong magnetic order, or give one to a crystal that really has none."], "caution": "The crystal's structure or ground state is in some doubt; see the notes after the results.", "structure": {"cell": {"a": 7.168, "b": 7.496, "c": 13.514, "alpha": 85.7, "beta": 83.25, "gamma": 73.27}, "sites": [["N", "2i", 0.335, 0.763, 0.7524], ["H", "2i", 0.0119, 0.3455, 0.0744], ["H", "2i", 0.0907, 0.6272, 0.0256], ["H", "2i", 0.114, 0.1581, 0.8284], ["H", "2i", 0.1343, 0.5471, 0.409], ["H", "2i", 0.1286, 0.0434, 0.6382], ["H", "2i", 0.1845, 0.2945, 0.54], ["H", "2i", 0.1908, 0.1488, 0.1881], ["H", "2i", 0.197, 0.8091, 0.1463], ["H", "2i", 0.2595, 0.9542, 0.8252], ["H", "2i", 0.2368, 0.8966, 0.318], ["H", "2i", 0.3259, 0.1792, 0.9539], ["H", "2i", 0.3325, 0.6089, 0.5258], ["H", "2i", 0.3645, 0.8371, 0.0616], ["H", "2i", 0.3826, 0.0186, 0.6075], ["H", "2i", 0.3282, 0.3085, 0.0398], ["H", "2i", 0.3985, 0.6035, 0.8816], ["H", "2i", 0.4372, 0.3026, 0.6191], ["H", "2i", 0.4663, 0.3004, 0.8021], ["Mn", "1a", 0, 0, 0], ["C", "2i", 0.1232, 0.52, 0.2121], ["C", "2i", 0.157, 0.4043, 0.3895], ["C", "2i", 0.1562, 0.3671, 0.2902], ["C", "2i", 0.1868, 0.2621, 0.4632], ["C", "2i", 0.1875, 0.1825, 0.2649], ["C", "2i", 0.2162, 0.0396, 0.337], ["C", "2i", 0.216, 0.079, 0.4365], ["C", "2i", 0.2652, 0.9534, 0.6026], ["C", "2i", 0.317, 0.7643, 0.6549], ["C", "2i", 0.3495, 0.6015, 0.6045], ["C", "2i", 0.3875, 0.5988, 0.8026], ["C", "2i", 0.4057, 0.4319, 0.6572], ["C", "2i", 0.4248, 0.4295, 0.7581], ["O", "2i", 0.054, 0.7139, 0.9673], ["O", "2i", 0.0767, 0.6871, 0.2373], ["O", "2i", 0.1444, 0.475, 0.1212], ["O", "2i", 0.1987, 0.0619, 0.8698], ["O", "2i", 0.2321, 0.8961, 0.0943], ["O", "2i", 0.2476, 0.9288, 0.5012], ["O", "2i", 0.4064, 0.2418, 0.9831]], "relaxed_in": "r²SCAN+rVV10", "starting_structure": "a measured one from the Crystallography Open Database"}, "values": {"band_gap_eV": 4.02, "gap_type": "indirect, but nearly direct", "valence_top_at": "zone-boundary point k = (0.5, 0.5, 0)", "conduction_bottom_at": "zone-boundary point k = (0, 0.5, 0)", "least_direct_gap_eV": 4.03, "least_direct_gap_at": "zone-boundary point k = (0, 0.5, 0)"}, "ground_state": {"method": "r²SCAN+rVV10", "program": "dft", "energy_above_hull_meV_per_atom": 146, "band_gap_eV": 2.17, "magnetic_order": "ferromagnetic", "kind_of_order_is_decided_in_this_method": false}, "notes_on_the_results": {"notes": ["Both edges belong to the majority spin.", "The remaining notes are on the crystal's structure and ground state.", "Its volume ends 7% smaller than in the measured structure from which it began. The calculation leaves out thermal and zero-point expansion.", "The magnetic order is undecided, since the lowest states are too close to rank with confidence. The spins lie 7.2 Å or more apart and hardly couple, so they would be paramagnetic at all but the lowest temperatures."], "on_the_method": {"known_error": "We have no test on such salts of divalent manganese, and in our tests on ten ionic halides without moments, to which it gave 4 to 6 eV, HSE06 was 1.1 to 2.6 eV narrower than the measured band gap."}}, "run_times": {"this_property": ["HSE06 single point with band energies (79 atoms, 12 k-points, bands at 6 k-points, spin-polarised): 93 s on 32 vCPUs (Intel Xeon)."]}}